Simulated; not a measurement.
{"formula": "Mg2CdSeS2", "space_group": "Cmc2_1", "property": "dielectric response", "method": {"name": "r²SCAN perturbation theory for the field, and r²SCAN+rVV10 finite displacements for the vibrations, at 0 K", "program": "dft", "known_error": "In our tests against measurements, in r²SCAN, electronic permittivities of main-group and closed-shell compounds were typically 4% too high (65 crystals), and static ones under 20 were 4% off (85, mostly measured at room temperature)."}, "notes": ["The indices and the reflectance, at normal incidence, hold well below the gap and above the vibrations, and the polarisability is by Clausius and Mossotti's relation. A single permittivity is a mean over directions, and the single index and the reflectance follow from the mean electronic permittivity. The principal indices are listed lowest first, and the birefringence is their spread.", "Tensors have x along a and y in the plane of a and b, and a Born tensor is that of the atom at its site's listed position, with a row for each direction of the field.", "The listed frequencies are harmonic, at Γ and transverse, with each degenerate set given once. Stability away from Γ wasn't calculated.", "The static permittivity is for a cell that keeps its shape, so it leaves out any part from a piezoelectric strain.", "The remaining notes are on the crystal's structure and ground state.", "The gap in r²SCAN+rVV10 is typically 20 to 30% too narrow, by our tests."], "values": {"static_permittivity": 7.28, "electronic_permittivity": 4.46, "ionic_permittivity": 2.83, "refractive_index": 2.11, "principal_refractive_indices": [2.101, 2.104, 2.129], "birefringence": 0.028, "reflectance_below_the_gap": 0.128, "electronic_polarisability_Å3_per_formula_unit": 18.7, "static_permittivity_tensor": [[7.04, 0, 0], [0, 7.07, 0], [0, 0, 7.74]], "electronic_permittivity_tensor": [[4.41, 0, 0], [0, 4.42, 0], [0, 0, 4.53]], "born_charges_e": [{"site": "Mg", "mean": 1.92, "tensor": [[1.94, 0.17, -0.09], [-0.17, 1.91, 0.06], [0.13, -0.07, 1.92]]}, {"site": "Cd", "mean": 2.11, "tensor": [[2.01, 0, 0], [0, 2.05, 0.09], [0, -0.14, 2.26]]}, {"site": "Se", "mean": -1.88, "tensor": [[-1.78, 0, 0], [0, -1.85, 0.03], [0, -0.02, -2.01]]}, {"site": "S", "mean": -2.04, "tensor": [[-2.05, -0.02, 0.01], [0.11, -2.01, -0.01], [0.03, -0.01, -2.04]]}], "infrared_active_frequencies_cm-1": [51, 69, 87, 100, 101, 129, 147, 159, 165, 175, 179, 208, 234, 246, 258, 263, 283, 301, 312, 333, 335, 341, 345, 347, 351], "permittivity_that_each_adds": [0.01, 0.0, 0.13, 0.07, 0.06, 0.01, 0.01, 0.16, 0.05, 0.17, 0.17, 0.0, 0.0, 0.07, 0.35, 0.03, 0.1, 0.02, 0.18, 0.41, 0.02, 0.46, 0.01, 0.0, 0.33], "other_optical_frequencies_cm-1": [54, 95, 139, 216, 247, 297, 336, 344], "highest_polar_longitudinal_frequency_cm-1": 402}, "structure": {"cell": {"a": 12.379, "b": 7.112, "c": 6.644}, "sites": [["Mg", "8b", 0.1739, 0.1601, 0], ["Cd", "4a", 0, 0.3201, 0.4829], ["Se", "4a", 0, 0.3205, 0.8823], ["S", "8b", 0.1735, 0.1604, 0.3684]], "relaxed_in": "r²SCAN+rVV10", "starting_structure": "a calculated one from the Alexandria database"}, "ground_state": {"method": "r²SCAN+rVV10", "program": "dft", "energy_above_hull_meV_per_atom": 59, "magnetic_order": "none"}, "notes_on_the_results": {"notes": ["Of the 2.83 that the ions add to the mean permittivity, 0.46 comes from the vibration at 341 cm⁻¹ (kinetic energy 54% Mg and 46% S), 0.41 from that at 333 cm⁻¹ (65% Mg and 35% S) and 0.35 from that at 258 cm⁻¹ (57% S and 29% Mg). The lowest vibration that adds 0.1 or more is at 87 cm⁻¹ (34% Cd, 34% S and 29% Mg), and adds 0.13. The polar vibrations' mean frequency, weighted by what each adds and taken over inverse squares, is 200 cm⁻¹. That leaves out those under 87 cm⁻¹, which together add only 0.01.", "The lowest optical vibration's kinetic energy is 57% Cd, 25% Se and 10% S, and the highest one's 54% Mg and 45% S."]}, "run_times": {"this_property": ["r²SCAN+rVV10 finite-difference Γ-point phonons with their ground state (12 atoms, 72 k-points): 1.9 min on 16 vCPUs (AMD EPYC).", "r²SCAN DFPT permittivity and Born charges with their ground state (12 atoms, 72 k-points, further k-points of its own for the field's response): 50 s on 16 vCPUs (Intel Xeon).", "Together these used 43 vCPU-minutes."]}}